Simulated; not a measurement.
{"formula": "BaIrGe3", "space_group": "I4mm", "property": "optical response and colour of a metal", "method": {"name": "r²SCAN", "program": "dft", "known_error": "In our tests on 21 metals, its reflectance near 633 nm missed the measured one by 4 percentage points in the median, but by 19 to 28 in copper, TiN and AuAl₂, and in an earlier test by 38 in VN."}, "notes": ["The spectrum is that of independent particles, without local fields or spin–orbit coupling. The free electrons' damping isn't calculated, but taken as 0.1 eV. The transitions between bands are smeared by 0.1 eV, and their lifetimes, which would smooth peaks and dips, are left out.", "A reflectance is a flat surface's at normal incidence, and the colour is that of its mirror reflection in daylight. They and ε are means over polarisations. The film is free-standing and has that mean ε, and the sunlight is AM1.5G. The sphere is far smaller than the wavelength, and a value for a range is a mean over photon energy. The dip is the lowest clear local minimum from 390 to 750 nm, and its place is only rough.", "The lowest plasmon is taken as the first energy at which ε₁ rises through zero with an ε₂ under 2, or under 5 if that zero is sharp. The strongest peak of energy loss can lie far higher. Over 8 eV ε₁ often grazes zero, so the plasmon can be many eV wide, and another zero could have counted. Its energy hasn't been tested against measurement."], "values": {"unscreened_plasma_energy_of_free_electrons_eV": 3.91, "least_unscreened_plasma_energy_over_polarisations_eV": 3.63, "polarisation_of_plasmon_and_onset": "along c", "lowest_plasmon_eV": 14.71, "interband_onset_eV": null, "reflectance_percent": {"450 nm": 42, "550 nm": 48, "633 nm": 57, "650 nm": 59}, "permittivity_at_633_nm": {"ε1": -5.0, "ε2": 12}, "dip_in_reflectance": {"wavelength_nm": 470, "reflectance_percent": 40}, "interband_ε2": {"0.5 eV": 41, "0.75 eV": 46, "1 eV": 37, "1.25 eV": 40, "1.5 eV": 29, "2 eV": 12, "3 eV": 15, "5 eV": 9.7}, "plasmonic_quality_−ε1/ε2_at_633_nm": 0.41, "colour_CIELAB": {"L*": 75, "a*": 7, "b*": 7, "C*": 10}, "sunlight_absorbed_by_an_opaque_piece_percent": 43, "daylight_through_a_10_nm_film_percent": 36, "width_of_hyperbolic_range_eV": 0.0, "absorption_of_a_small_sphere_in_water_um2_per_um3": {"400 to 700 nm": 18, "700 to 1350 nm": 4.6}, "mean_interband_ε2_from_800_to_2500_nm": 40}, "structure": {"cell": {"a": 4.564, "c": 10.234}, "sites": [["Ba", "2a", 0, 0, 0], ["Ir", "2a", 0, 0, 0.3482], ["Ge", "2a", 0, 0, 0.5882], ["Ge", "4b", 0, 0.5, 0.2473]], "relaxed_in": "r²SCAN", "starting_structure": "a calculated one from the Materials Project"}, "ground_state": {"method": "r²SCAN", "program": "dft", "energy_above_hull_meV_per_atom": 0, "magnetic_order": "none"}, "notes_on_the_results": {"notes": ["The free electrons' plasma energy is 3.91 eV (3.6 across c and 4.4 along c). The plasmon is given for light polarised along c, where the crystal conducts best. That polarisation's ε₁ first rises through zero at 1.07 eV, but with an ε₂ of 20 that is too damped to count as a plasmon. The lowest zero that is sharp, or has little loss, is the plasmon at 14.71 eV.", "Up to 8 eV, the mean ε₂ of the transitions between bands has local peaks of 53 at 0.8 eV and 15 at 3.0 eV. For light polarised along c, the ε₂ of the transitions between bands is already over 1 at 0.3 eV, the lowest energy that is looked at, so no onset is given. A clear window, in which it stays under 1 just above the plasmon, is looked for only where the plasmon lies under 5 eV.", "At 633 nm, by axis, ε is −9.6 + 13i across c and 4.1 + 12i along c. Depending on the polarisation, it reflects 65% across c and 40% along c, a contrast of 25 points.", "Between 0.5 and 5 eV, a small sphere of it in water absorbs with its most prominent peak at 2.36 eV, where its cross-section for each volume is 22 μm² per μm³ and ε is −0.87 + 9.3i for the polarisation that absorbs most. By 5 eV that cross-section has risen further, to 51. The sphere's plasmon needs ε₁ near −3.5 and a small ε₂.", "From 3.03 eV to 3.93 eV, ε₁ is negative for one polarisation and positive for another, and that is the widest of several such stretches. But to count as hyperbolic it has to be larger in size than ε₂ in both, and no such range is 0.05 eV wide. Within that stretch it comes nearest at 3.44 eV, where ε is 1.4 + 11i across c and −1.5 + 12i along c."]}, "run_times": {"this_property": ["r²SCAN single point with independent-particle optics (5 atoms, 600 k-points, 41 empty bands): 5.1 min on 4 vCPUs (AMD EPYC)."]}}